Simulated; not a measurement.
{"formula": "La6ZnGe2S14", "space_group": "P3", "property": "surface energy and band edges", "of": {"face": "(1 0 -1 0)", "terminations": ["half a plane of Zn, with S at 0.78 Å beneath it as cut", "half a plane of Zn, with S at 0.77 Å beneath it as cut"]}, "method": {"name": "r²SCAN on a slab, with HSE06 for the band edges that are marked so", "program": "dft", "known_error": "In our tests on ten faces, ionisation energies were on average 0.4 eV off in HSE06 and 0.8 in r²SCAN, and up to 1.1 and 1.7 too low (MgO), and seven faces' affinities 0.3 and 0.4 eV off on average, and up to 0.9 and 1.2; the surface energy is untested."}, "notes": ["The band edges are the crystal's own, and leave out the face's states in the gap, which either side may hold.", "The cut leaves half of one plane on each side, and a face that ends in a whole plane can have very different values.", "The cut breaks 9.9 La–S (2.85 to 3.10 Å) and 4.9 Zn–S (2.54 to 2.69 Å) bonds per nm², for the two new faces together.", "The slab's two sides differ, so its energy and stress are their means, and any pair of numbers is in the order of the terminations.", "The slab is bare and stoichiometric. A learned potential (PET-OMat) chose its cut and starting positions, from which r²SCAN relaxed it, with its middle held. A reconstruction may have been missed.", "The remaining notes are on the crystal's structure and ground state.", "The gap in r²SCAN is typically 20 to 30% too narrow, by our tests."], "caution": "Some of these results are doubtful; see the notes after them.", "structure": {"cell": {"a": 10.365, "c": 5.853}, "sites": [["La", "3d", 0.125, 0.3547, 0], ["La", "3d", 0.357, 0.2301, 0.4952], ["Zn", "1a", 0, 0, 0.7433], ["Ge", "1b", "1/3", "2/3", 0.4188], ["Ge", "1c", "2/3", "1/3", 0.91], ["S", "1b", "1/3", "2/3", 0.7905], ["S", "1c", "2/3", "1/3", 0.2827], ["S", "3d", 0.0868, 0.2418, 0.5277], ["S", "3d", 0.1082, 0.5868, 0.2696], ["S", "3d", 0.2442, 0.159, 1.0015], ["S", "3d", 0.522, 0.1077, 0.7632]], "relaxed_in": "r²SCAN", "starting_structure": "a guess, made by putting other elements into another crystal's structure, and relaxing or resizing it with learned potentials", "slab": {"atoms": 138, "thickness_A": 26.9, "surface_cell": {"a": 10.36, "b": 11.71, "gamma": 90.0}}}, "values": {"mean_surface_energy_J_per_m2": 0.64, "ionisation_energy_eV": [5.42, 5.35], "electron_affinity_eV": [3.08, 3.02], "ionisation_energy_hse06_eV": [5.72, 5.65], "electron_affinity_hse06_eV": [2.87, 2.8], "filled_surface_states_above_valence_top_eV": 0.17, "mean_tensile_surface_stress_averaged_over_directions_N_per_m": 0.4, "outer_atoms_move_out_from_slab_middle_A": [{"Zn": -0.57}, {"Zn": -0.45}]}, "ground_state": {"method": "r²SCAN", "program": "dft", "energy_above_hull_meV_per_atom": 0, "magnetic_order": "none"}, "notes_on_the_results": {"notes": ["Another cut of this face, which the learned potential puts about as low or lower, wasn't calculated to the end or failed a check."]}, "run_times": {"this_property": ["The learned potential PET-OMat, first guess at the structure, which DFT may not use (23 atoms): 17 s on 4 vCPUs (AMD EPYC).", "The learned potential PET-OMat, screening and relaxations of candidate slabs, 5 runs (at most 128 atoms): from 62 s (1 face) to 5.7 min (13 faces) on 16 vCPUs, summing to 14 min.", "r²SCAN single point, 28 runs: from 14 s (46 atoms, 8 k-points, cell with vacuum) to 10 min (115 atoms, 30 k-points, cell with vacuum) on 16 vCPUs, summing to 75 min.", "r²SCAN single point, 5 runs (23 atoms): from 20 s (20 k-points) to 53 s (40 k-points) on 4 vCPUs (AMD EPYC), summing to 2.9 min.", "r²SCAN single point (138 atoms, 30 k-points, cell with vacuum): 10 min on 32 vCPUs (AMD EPYC).", "r²SCAN relaxation in a fixed cell, 6 runs (cell with vacuum): from 29 s (46 atoms, 6 k-points, 5 steps) to 4.0 min (138 atoms, 4 k-points, 6 steps) on 16 vCPUs (AMD EPYC), summing to 8.5 min.", "r²SCAN single point with band energies, 3 runs (cell with vacuum): from 89 s (69 atoms, 8 k-points, bands at 22 k-points) to 10 min (138 atoms, 4 k-points, bands at 14 k-points) on 16 vCPUs, summing to 14 min.", "r²SCAN single point with band energies, 2 runs (23 atoms, bands at 1 k-point): 20 s (16 k-points) and 23 s (24 k-points) on 4 vCPUs (AMD EPYC).", "HSE06 single point with band energies (23 atoms, 24 k-points, bands at 3 k-points): 87 s on 16 vCPUs (AMD EPYC).", "HSE06 single point, 2 runs (cell with vacuum): 1.7 min (46 atoms, 3 k-points) and 7.6 min (92 atoms, 4 k-points) on 16 vCPUs (AMD EPYC).", "Together these used 39 vCPU-hours.", "These runs were for 8 cuts of its faces together."]}}